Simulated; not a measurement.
{"formula": "CuCrS2", "space_group": "R3m", "property": "shifts of the vibrations at Γ with pressure", "method": {"name": "harmonic modes at Γ, from force constants by displacements in r²SCAN, in cells with 2% less and more volume, with the shape and atoms relaxed, in the same magnetic order", "program": "The DFT code, with our own scripts for the modes and their slopes", "known_error": "We haven't tested a magnet's slopes against measurement, but in 14 insulators without moments, half of 62 measured slopes, all under 10 cm⁻¹ per GPa, were met within 0.4."}, "notes": ["A Grüneisen parameter is −d ln ν/d ln V, and a slope is that times the frequency over the bulk modulus, both at zero pressure and 0 K.", "In our tests, two codes' Grüneisen parameters differed by up to 0.15 for lines above 170 cm⁻¹, and mostly by up to 0.4 for those from 90 to 150, and none under 90 was compared. For a line near 90 cm⁻¹ that pressure softens fast, they were −5.9 and −4.4.", "Polar modes are taken at their transverse frequencies.", "The remaining notes are on the crystal's structure and ground state.", "r²SCAN can choose the wrong magnetic order, or give one to a crystal that really has none."], "caution": "The crystal's structure or ground state is in some doubt; see the notes after the results.", "values": {"highest_mode_slope_cm-1_per_GPa": 5.6, "highest_mode_gruneisen_parameter": 1.36, "least_gruneisen_parameter_of_modes_from_50_cm-1": 1.24, "modes": [{"frequency_cm-1": 82, "symmetry": "E", "allowed_in": "Raman and infrared", "gruneisen_parameter": 3.0, "slope_cm-1_per_GPa": 2.5, "kinetic_energy_and_motion": "Cu 60%, Cr 25%"}, {"frequency_cm-1": 230, "symmetry": "A1", "allowed_in": "Raman and infrared", "gruneisen_parameter": 2.06, "slope_cm-1_per_GPa": 4.8, "kinetic_energy_and_motion": "Cu 56%, S 31%; stretches Cu–S"}, {"frequency_cm-1": 247, "symmetry": "E", "allowed_in": "Raman and infrared", "gruneisen_parameter": 1.96, "slope_cm-1_per_GPa": 4.9, "kinetic_energy_and_motion": "S 92%; stretches Cu–S"}, {"frequency_cm-1": 296, "symmetry": "A1", "allowed_in": "Raman and infrared", "gruneisen_parameter": 1.32, "slope_cm-1_per_GPa": 3.9, "kinetic_energy_and_motion": "S 55%, Cr 40%"}, {"frequency_cm-1": 316, "symmetry": "E", "allowed_in": "Raman and infrared", "gruneisen_parameter": 1.24, "slope_cm-1_per_GPa": 3.9, "kinetic_energy_and_motion": "S 58%, Cr 42%"}, {"frequency_cm-1": 408, "symmetry": "A1", "allowed_in": "Raman and infrared", "gruneisen_parameter": 1.36, "slope_cm-1_per_GPa": 5.6, "kinetic_energy_and_motion": "S 78%, Cr 18%; stretches Cu–S"}], "bulk_modulus_GPa": 99, "percent_change_of_axes_for_1_percent_of_volume": {"a": 0.4, "c": 0.21}}, "structure": {"cell": {"a": 3.512, "c": 18.345}, "sites": [["Cu", "3a", 0, 0, 0], ["Cr", "3a", 0, 0, 0.1466], ["S", "3a", 0, 0, 0.4007], ["S", "3a", 0, 0, 0.8807]], "relaxed_in": "r²SCAN", "starting_structure": "a measured one from the Crystallography Open Database"}, "ground_state": {"method": "r²SCAN", "program": "dft", "energy_above_hull_meV_per_atom": 10, "magnetic_order": "antiferromagnetic"}, "notes_on_the_results": {"notes": ["A separate calculation of its harmonic spectrum, by frozen waves, found no imaginary mode at its own wavevectors.", "The remaining notes are on the crystal's structure and ground state.", "Learned potentials relaxed some other structures of this formula and put them higher, and DFT didn't calculate them, so one may still be lower.", "Without a U, the gap in r²SCAN of a compound with moments on an open d shell can be several times too narrow."]}, "run_times": {"this_property": ["r²SCAN relaxation in a fixed cell, 5 runs (8 atoms, 289 k-points, spin-polarised): from 7 s (1 step) to 11 s (4 steps) on 16 vCPUs (AMD EPYC), summing to 47 s.", "r²SCAN finite-difference Γ-point phonons with their ground state, 3 runs (8 atoms, 196 k-points, spin-polarised): 39 to 45 s each on 16 vCPUs (AMD EPYC), summing to 2.1 min.", "Together these used 46 vCPU-minutes."]}}